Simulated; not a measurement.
{"formula": "KGeSe3", "space_group": "P-1", "property": "orbital make-up of the electronic states", "method": {"name": "r²SCAN+rVV10, with Löwdin's projections of the states", "program": "our DFT code", "known_error": "In our tests on 61 crystals, our DFT code and VASP agreed within 0.05 eV on a centre and 1 point on a share nine times in ten, but another choice of orbitals often changes a share by 10 to 60% of itself, and typically moves a centre by 0.1 eV, or by 0.3 for an early metal's d and 0.7 for a metal's p."}, "notes": ["Our DFT code projects the states on free atoms' orbitals, made orthogonal by Löwdin's method, and our own script averages over energy, so counts and shares are approximate.", "A shell's centre is the mean energy of the middle 80% of its filled states, over all its element's atoms, and its marks are the means around their 10% and 90% points. Its count includes its share of the bonds, so a formally empty shell has one too.", "Energies are from the valence-band top, and states are counted down to −17 eV. A shell may have gaps between its marks, so its centre is a mean and needn't be a level. Weight in a distant band can pull a mark far out, and the centre too.", "The shares of the highest filled and the lowest empty state are means over any states that are degenerate with them. Those within 0.3 eV can differ, since a flatter band nearby can outweigh that state.", "The rest of the states lies in shells that aren't named, such as most elements' outer s, or in no orbital, as between the atoms. Most metals' empty p shells aren't projected on, so their neighbours' counts and shares take in part of that weight.", "These states are calculated without spin–orbit coupling, which would split Se 4p.", "The remaining notes are on the crystal's structure and ground state.", "The gap in r²SCAN+rVV10 is typically 20 to 30% too narrow, by our tests."], "values": {"filled_shells": {"K 3p": {"electrons_per_atom": 6.0, "centre_eV": -13.4, "lower_mark_eV": -13.5, "upper_mark_eV": -13.2}, "Ge 4s": {"electrons_per_atom": 1.3, "centre_eV": -9.32, "lower_mark_eV": -14.4, "upper_mark_eV": -6.3}, "Ge 4p": {"electrons_per_atom": 2.3, "centre_eV": null, "lower_mark_eV": null, "upper_mark_eV": -2.1}, "Se 4p": {"electrons_per_atom": 4.5, "centre_eV": -2.14, "lower_mark_eV": -5.4, "upper_mark_eV": -0.4}}, "shares_within_0.3_eV_of_the_valence_band_top_percent": {"Se 4p": 96, "Ge 4p": 1, "the rest": 3}, "shares_within_0.3_eV_of_the_conduction_band_bottom_percent": {"Se 4p": 55, "Ge 4s": 25, "Ge 4p": 10, "the rest": 11}, "shares_of_the_highest_filled_state_percent": {"Se 4p": 96, "Ge 4p": 1, "the rest": 2}, "shares_of_the_lowest_empty_state_percent": {"Se 4p": 51, "Ge 4s": 20, "Ge 4p": 10, "the rest": 19}}, "structure": {"cell": {"a": 6.819, "b": 7.328, "c": 7.141, "alpha": 105.04, "beta": 102.71, "gamma": 115.08}, "sites": [["K", "2i", 0.223, 0.3347, 0.1945], ["Ge", "2i", 0.1501, 0.8862, 0.438], ["Se", "2i", 0.2017, 0.6592, 0.6069], ["Se", "2i", 0.2606, 0.2306, 0.7011], ["Se", "2i", 0.2963, 0.8954, 0.1799]], "relaxed_in": "r²SCAN+rVV10", "starting_structure": "a calculated one from the Alexandria database"}, "ground_state": {"method": "r²SCAN+rVV10", "program": "our DFT code", "energy_above_hull_meV_per_atom": 18, "magnetic_order": "none"}, "notes_on_the_results": {"notes": ["Part of Ge 4p lies far down, among the s bands, which pull its lower mark down to −13.0 eV, and can pull its centre too, which comes out at −5.45 eV, so neither is given as a value.", "The highest energy at which K 3p holds most of the states is −13.18 eV, and the next band begins 0.10 eV above that."]}, "run_times": {"this_property": ["Our DFT code, r²SCAN+rVV10 single point with density of states (10 atoms, 80 k-points, 810-point k-mesh for the density of states): 38 s on 16 vCPUs (AMD EPYC)."]}}